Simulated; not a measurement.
{"formula": "Ag2PdCl4", "space_group": "Cmce", "property": "Seebeck coefficient against doping and temperature", "of": {"carriers": "holes"}, "method": {"name": "Boltzmann equation at a constant relaxation time, on HSE06's bands with spin–orbit coupling, as our own script fitted them to its levels and r²SCAN's", "program": "The DFT code and BoltzTraP2 26.3.1", "known_error": "In our only tests with gaps over 1 eV in r²SCAN, on three oxides and TiCoSb, whose gaps reach 2.2 eV, it fell short of all 14 measured coefficients, typically by a third. Our checks add no k-points between the lines that a note describes, so a value can occasionally be off by several times what they show, above all where many bands cross near an edge, as in a supercell."}, "notes": ["Each mass is that of one parabolic band with as many holes and the same conductivity or Seebeck coefficient.", "The values without an axis are for grains of all orientations side by side.", "While one sign of carrier conducts, the coefficient depends on how the relaxation time changes with energy, and not on its length. The second set of values has scattering in proportion to the density of states, which in doped crystals missed measurements by more, nearly always falling short, and sometimes had the wrong sign.", "Doping only moves the Fermi level in the static crystal's bands, which is crude at 10²¹ per cm³. Phonon drag and polarons are left out, and whether the crystal can be so doped or so heated isn't calculated.", "The remaining notes are on the crystal's structure and ground state.", "r²SCAN puts Cu's and Ag's filled d levels too high, so such a compound's gap is typically 1 to 2 eV too narrow, and can close."], "values": {"net_doping_per_cm3": [1e+18, 1e+19, 1e+20, 1e+21], "seebeck_coefficient_microvolt_per_K": {"300 K": [557, 362, 189, 83], "600 K": [687, 490, 298, 134], "900 K": [745, 547, 351, 166]}, "seebeck_coefficient_with_scattering_by_density_of_states_microvolt_per_K": {"300 K": [463, 269, 107, 37], "600 K": [585, 388, 202, 76], "900 K": [659, 462, 269, 110]}, "seebeck_coefficient_by_axis_microvolt_per_K": {"a": {"300 K": [563, 368, 193, 82], "600 K": [686, 488, 295, 124], "900 K": [733, 534, 338, 146]}, "b": {"300 K": [552, 357, 184, 76], "600 K": [682, 484, 294, 136], "900 K": [749, 551, 355, 176]}, "c": {"300 K": [552, 358, 188, 88], "600 K": [693, 496, 306, 145], "900 K": [758, 560, 364, 180]}}, "conductivity_over_relaxation_time_1e18_per_ohm_m_s": {"300 K": [0.027, 0.26, 2.6, 23], "600 K": [0.024, 0.24, 2.3, 21], "900 K": [0.021, 0.21, 2.1, 19]}, "conductivity_over_relaxation_time_by_axis_1e18_per_ohm_m_s": {"a": {"300 K": [0.033, 0.33, 3.3, 30], "600 K": [0.03, 0.3, 3.0, 27], "900 K": [0.026, 0.26, 2.6, 23]}, "b": {"300 K": [0.022, 0.22, 2.1, 17], "600 K": [0.018, 0.18, 1.8, 16], "900 K": [0.016, 0.16, 1.6, 15]}, "c": {"300 K": [0.025, 0.25, 2.3, 21], "600 K": [0.022, 0.22, 2.2, 21], "900 K": [0.021, 0.21, 2.1, 20]}}, "fermi_level_below_the_valence_band_top_eV": {"300 K": [-0.09, -0.03, 0.04, 0.17], "600 K": [-0.26, -0.14, -0.01, 0.15], "900 K": [-0.46, -0.28, -0.1, 0.12]}, "conductivity_mass_in_electron_masses": {"300 K": [1.1, 1.1, 1.1, 1.2], "600 K": [1.2, 1.2, 1.2, 1.3], "900 K": [1.3, 1.3, 1.4, 1.5]}, "seebeck_mass_in_electron_masses": {"300 K": [1.6, 1.7, 1.9, 2.9], "600 K": [2.2, 2.2, 2.3, 2.6], "900 K": [2.3, 2.3, 2.4, 2.4]}, "highest_power_factor_over_relaxation_time_1e10_W_per_m_K2_s": {"300 K": 15, "600 K": 38, "900 K": 53}, "doping_at_that_power_factor_per_cm3": {"300 K": 9e+20, "600 K": 9e+20, "900 K": 1e+21}, "seebeck_coefficient_at_that_power_factor_microvolt_per_K": {"300 K": 86, "600 K": 142, "900 K": 168}, "with_a_coefficient_of_at_least_100_microvolt_per_K": {"highest_power_factor_over_relaxation_time_1e10_W_per_m_K2_s": {"300 K": 15}, "doping_at_that_power_factor_per_cm3": {"300 K": 6e+20}, "seebeck_coefficient_at_that_power_factor_microvolt_per_K": {"300 K": 100}}, "gap_of_these_bands_eV": 2.32}, "structure": {"cell": {"a": 10.109, "b": 8.076, "c": 8.1}, "sites": [["Ag", "8e", 0.25, 0.2247, 0.25], ["Pd", "4a", 0, 0, 0], ["Cl", "8d", 0.2295, 0, 0], ["Cl", "8f", 0, 0.1957, 0.7907]], "relaxed_in": "r²SCAN", "starting_structure": "a measured one from the Crystallography Open Database"}, "ground_state": {"method": "r²SCAN", "program": "dft", "energy_above_hull_meV_per_atom": 2, "magnetic_order": "none"}, "notes_on_the_results": {"notes": ["The bands are r²SCAN's, corrected by a fit to HSE06's own levels at 37 k-points. Near the edges the fit misses a point that is left out of it by about 3 meV, on average.", "The bands have a gap of 2.32 eV, against a gap of 1.13 eV in r²SCAN with spin–orbit coupling.", "Within 0.3 eV of their top, the valence bands have maxima at Γ (one valley), at the zone-boundary point k = (1, 0, 0) (one valley, 0.03 eV lower), at Γ (one valley, 0.27 eV lower) and at the zone-boundary point k = (1, 0, 0) (one valley, 0.29 eV lower). Here k is in the reciprocal axes of the conventional cell. Valleys with a barrier of under 15 meV between them count as one. Where two bands cross, the interpolation can make the crossing look like a valley.", "The sums count the calculated bands' states within 1.2 eV of the band edges, with BoltzTraP2's limit on the Fermi function's argument (fd._FD_XMAX) set to 60. For the second set, our script finds the mean squared velocity at each energy in bins of 0.005 meV, on up to eight randomly shifted k-meshes.", "BoltzTraP2 interpolated the bands from 408 k-points that symmetry leaves distinct, and misses further points near the edges by about 1 meV. The crystal's lattice planes lie up to 8.1 Å apart, so each k-point near a band edge was put on a line of 16 across the zone, at right angles to those planes. As a check, the sums were repeated with lines of half as many, and with a Fourier series that is smoother from one line to the next, each time with other random shifts. That changes the given tables of Seebeck coefficients and conductivities by 3% or less, with a coefficient's size taken as at least 86 μV/K and at most 500.", "The highest power factor is sought among the dopings of 10¹⁷ to 10²¹ per cm³ that give the coefficient the carriers' own sign, and leave the Fermi level within 0.5 eV of the gap. At 300 K its coefficient is under 100 μV/K in size, so the carriers' own conduction of heat would leave a poor thermoelectric."]}, "run_times": {"this_property": ["r²SCAN+SOC single point with band energies, 7 runs (14 atoms, 32 k-points): from 16 s (bands at 7 k-points) to 59 s (bands at 64 k-points) on 16 vCPUs (Intel Xeon), summing to 3.4 min.", "Gaussian-process model of a hybrid's correction to the bands, 3 runs: 1 s each on 4 vCPUs (AMD EPYC), summing to 3 s.", "HSE06+SOC single point with band energies, 3 runs (14 atoms, 16 k-points, light settings): from 1.8 min to 2.2 min (both of those: bands at 9 k-points) on 32 vCPUs (Intel Xeon), summing to 6.1 min.", "r²SCAN+SOC single point with band energies, 3 runs (14 atoms, 32 k-points, bands at 90 k-points): 40 s to 2.2 min each on 16 vCPUs (Intel Xeon), summing to 4.5 min.", "BoltzTraP2, band interpolation and Boltzmann transport, 3 runs (14 atoms, 11 bands): from 16 s to 20 s (both of those: 408 irreducible k-points) on 4 vCPUs (Intel Xeon), summing to 55 s.", "BoltzTraP2, band interpolation and search for valleys (14 atoms, 11 bands, 144 irreducible k-points): 3 s on 4 vCPUs (Intel Xeon).", "Together these used 5.4 vCPU-hours."]}}